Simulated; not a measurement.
{"material": "Pm-3m TiRe(110) on P6₃/mmc Lu(0001)", "family": "joints between two conductors", "design": {"substrate": "Lu", "film": "TiRe", "fit": 1}, "method": "One abrupt interface between two stoichiometric slabs in vacuum, at 0 K, with the film strained to the substrate. Indices are on the axes of each space group's standard setting. Each crystal was relaxed beforehand in r²SCAN+rVV10 in VASP. The learned potential PET-MAD ranked its faces and endings, and with D3 chose the arrangement, and but for magnetic metals and some other magnets set the film's thinning and inner displacements and each slab's far face, which DFT holds as they are. r²SCAN+rVV10 in our DFT code (PAW, 480 eV, dipole correction) relaxed up to 6 Å on each side of the interface, and the same atoms of each slab alone, for up to three pairs of endings. The values are those of the pair with the highest work of separation less the cost of its two cuts, which is the potential's less what the bare slabs gain in DFT.", "check_against_measurements": {"summary": "The works were compared with published values for 30 pairs. The 6 pairs of solid elements, whose values rest on estimated surface energies, were 0.27 J/m² off (root mean square), but the 24 of a metal on a carbide, nitride or boride, mostly measured as liquid drops and then raised by 28% (the median by which the solid metals' calculated surface energies exceed their liquids' measured surface tensions), were 1.3 J/m² too high on average, and their differences hardly beat predicting none (1.15 against 1.26 J/m²). The work functions of 41 faces, nearly all of elements, were 0.31 eV off, and 0.11 eV too low on average. Works between other compounds, and the distance, are unchecked. About a fifth of the library was added after this comparison: most of its magnets, ordered alloys and semimetals, every crystal of over 24 atoms, and those with Pr, Nd or a noble gas.", "properties": {"work of separation": {"bar": "missed, with an error in a change of 1.18 J/m², against a bar of 0.45 and 1.44 for predicting no change", "least_change_taken_as_resolved": "1.45 J/m²"}, "contact potential": {"bar": "missed, with an error in a change of 0.41 eV, against a bar of 0.30 and 0.82 for predicting no change", "least_change_taken_as_resolved": "0.45 eV"}}}, "known_limit": "Where our DFT code holds a lanthanide's 4f shell in the core, it uses pslibrary's PAW files with an added f projector. That projector was set by agreement with VASP, so a repeat in VASP isn't wholly independent.", "warnings": ["The 4f electrons of Lu are held in the core, as for a trivalent atom, by pslibrary's PAW files with an added f projector that was set by agreement with VASP.", "Nothing tests how far the two crystals would react in time, or whether this interface could be grown. Other faces, endings or oxygen contents can give very different values."], "substrate": {"formula": "Lu", "space_group": "P6_3/mmc", "lattice_lengths_A": [3.5, 3.5, 5.46], "face": "(0001)", "cells_in_the_ending": 1, "outer_planes_before_relaxing": "Lu, Lu at 2.7 Å", "bare_work_function_eV": 3.6}, "film": {"formula": "TiRe", "space_group": "Pm-3m", "lattice_lengths_A": [3.097, 3.097, 3.097], "face": "(110)", "cells_in_the_ending": 1, "outer_planes_before_relaxing": "TiRe, TiRe at 2.2 Å", "on_the_relaxed_bare_face": "each element's outermost atom lies at a depth of 0.0 Å for Re and 0.0 Å for Ti", "note": "The lattice lengths are the unstrained crystal's, and the bare levels the strained film's.", "bare_work_function_eV": 4.82}, "fit": "4 cells of TiRe(110) on 5 of Lu(0001), with [001] along [1-100], in 53.0 Å² and 73 atoms; the film is strained by −0.1% and −2.1% in the plane and +1.5% along its normal", "values": {"work_of_separation_J_per_m2": 3.84, "shortest_distance_across_A": 2.79, "contact_potential_eV": 1.22}, "standard_errors": {}, "definitions": {"work_of_separation_J_per_m2": "The energy to part the interface into two relaxed slabs, with the film still strained.", "shortest_distance_across_A": "The shortest distance between an atom of the substrate and one of the film.", "contact_potential_eV": "The film's work function less the substrate's, on the bare faces that join."}, "search": ["the learned potential PET-MAD, with D3's dispersion, relaxed 32 placings, and has a work of separation of 4.15 J/m² for this one", "Lu ends, before relaxing and in one cell of its face, in Lu, Lu at 2.7 Å", "TiRe ends, before relaxing and in one cell of its face, in TiRe, TiRe at 2.2 Å"], "other_endings": [], "bonding": "shortest distance across 2.79 Å (Ti–Lu, the film's atom first); contacts within 1.17 times their covalent radii and 0.7 Å of both atoms' shortest: Ti–Lu 11.3 per nm² at 2.79–3.39 Å, Re–Lu 17.0 per nm² at 2.87–3.37 Å", "structure": {"cell_A": [[0.0, 6.062, 0.0], [-8.75, -3.031, 0.0], [0.0, 0.0, 38.4]], "symbols": "Lu Lu Lu Lu Lu Lu Lu Lu Lu Lu Lu Lu Lu Lu Lu Lu Lu Lu Lu Lu Lu Lu Lu Lu Lu Ti Re Ti Re Ti Re Ti Re Ti Re Ti Re Ti Re Ti Re Ti Re Ti Re Ti Re Ti Re Ti Re Ti Re Ti Re Ti Re Ti Re Ti Re Ti Re Ti Re Ti Re Ti Re Ti Re Ti Re", "substrate_atoms": 25, "positions_from_the_learned_potential_A": [[-5.25, 1.0, 7.04], [-7.0, 2.02, 9.66], [-5.25, 1.01, 12.37], [-6.99, 2.04, 15.08], [-5.08, 1.0, 17.82], [-1.75, 1.0, 7.04], [-3.5, 2.02, 9.66], [-1.75, 1.01, 12.37], [-3.48, 2.03, 15.04], [-1.69, 1.08, 17.76], [-3.5, 4.03, 7.04], [-5.25, -1.01, 9.66], [-3.5, 4.04, 12.37], [-5.29, -1.0, 15.05], [-3.67, 4.04, 17.84], [-7.0, -2.03, 7.04], [-0.0, 2.02, 9.66], [-7.0, -2.02, 12.37], [-0.01, 2.03, 15.02], [-7.11, -1.98, 17.78], [-0.0, 4.03, 7.04], [-1.75, 5.05, 9.66], [0.0, 4.04, 12.37], [-1.77, 5.07, 15.09], [-8.72, 1.03, 17.85], [-4.25, 0.93, 31.36], [-6.44, -0.59, 31.29], [-6.43, 0.93, 29.14], [-4.25, -0.59, 29.2], [-4.24, 0.93, 26.97], [-6.43, -0.59, 26.96], [-6.44, 0.93, 24.75], [-4.25, -0.59, 24.75], [-4.27, 0.93, 22.54], [-6.44, -0.58, 22.54], [-6.52, 0.93, 20.39], [-4.26, -0.56, 20.27], [-8.62, -2.11, 31.36], [-2.07, -0.59, 31.29], [-2.06, 0.93, 29.14], [-8.62, 2.44, 29.2], [-8.62, -2.1, 26.97], [-2.06, -0.59, 26.96], [-2.06, 0.93, 24.75], [-8.62, 2.44, 24.75], [-8.62, -2.1, 22.53], [-2.06, -0.6, 22.55], [-2.11, 0.92, 20.49], [-8.62, 2.52, 20.26], [-4.25, 3.96, 31.36], [-6.44, 2.44, 31.29], [-6.43, -2.1, 29.14], [-4.25, 2.44, 29.2], [-4.24, 3.96, 26.97], [-6.43, 2.45, 26.96], [-6.43, -2.1, 24.75], [-4.25, 2.44, 24.75], [-4.23, 3.96, 22.54], [-6.44, 2.44, 22.55], [-6.35, -2.11, 20.47], [-4.24, 2.44, 20.27], [-8.62, 0.93, 31.36], [-2.07, 2.44, 31.29], [-2.06, 3.96, 29.14], [-8.62, -0.59, 29.2], [-8.62, 0.93, 26.97], [-2.06, 2.45, 26.96], [-2.06, 3.96, 24.75], [-8.62, -0.59, 24.75], [-8.63, 0.93, 22.55], [-2.06, 2.45, 22.54], [-2.01, 3.96, 20.37], [-8.63, -0.64, 20.22]], "relaxed_positions_A": [[-5.25, 1.0, 7.04], [-7.0, 2.02, 9.66], [-5.25, 1.01, 12.37], [-6.99, 2.04, 15.08], [-5.13, 0.98, 17.92], [-1.75, 1.0, 7.04], [-3.5, 2.02, 9.66], [-1.75, 1.01, 12.37], [-3.49, 2.04, 15.06], [-1.71, 1.05, 17.79], [-3.5, 4.03, 7.04], [-5.25, -1.01, 9.66], [-3.5, 4.04, 12.37], [-5.25, -0.99, 15.07], [-3.62, 4.02, 17.91], [-7.0, -2.03, 7.04], [-0.0, 2.02, 9.66], [-7.0, -2.02, 12.37], [0.01, 2.03, 15.03], [-7.09, -2.01, 17.86], [-0.0, 4.03, 7.04], [-1.75, 5.05, 9.66], [0.0, 4.04, 12.37], [-1.75, 5.07, 15.08], [-8.73, 1.01, 17.88], [-4.25, 0.93, 31.43], [-6.44, -0.59, 31.36], [-6.43, 0.93, 29.21], [-4.25, -0.58, 29.27], [-4.24, 0.93, 27.04], [-6.43, -0.58, 27.03], [-6.43, 0.93, 24.83], [-4.24, -0.58, 24.82], [-4.26, 0.93, 22.6], [-6.43, -0.57, 22.61], [-6.54, 0.94, 20.48], [-4.25, -0.56, 20.34], [-8.62, -2.1, 31.43], [-2.06, -0.59, 31.36], [-2.06, 0.93, 29.21], [-8.62, 2.45, 29.27], [-8.62, -2.1, 27.04], [-2.05, -0.58, 27.03], [-2.06, 0.93, 24.82], [-8.62, 2.45, 24.82], [-8.62, -2.1, 22.59], [-2.05, -0.59, 22.6], [-2.11, 0.93, 20.55], [-8.61, 2.52, 20.32], [-4.25, 3.96, 31.43], [-6.44, 2.44, 31.36], [-6.43, -2.1, 29.21], [-4.25, 2.45, 29.27], [-4.24, 3.97, 27.04], [-6.43, 2.45, 27.03], [-6.43, -2.1, 24.83], [-4.24, 2.45, 24.82], [-4.22, 3.96, 22.6], [-6.43, 2.44, 22.62], [-6.33, -2.1, 20.56], [-4.24, 2.44, 20.33], [-8.62, 0.93, 31.43], [-2.06, 2.44, 31.36], [-2.06, 3.96, 29.21], [-8.62, -0.58, 29.27], [-8.62, 0.93, 27.04], [-2.05, 2.45, 27.03], [-2.06, 3.96, 24.83], [-8.62, -0.58, 24.82], [-8.62, 0.93, 22.6], [-2.05, 2.46, 22.6], [-1.98, 3.97, 20.43], [-8.62, -0.63, 20.27]], "largest_force_eV_per_A": 0.023}, "run_times": ["structure search with the learned potential PET-MAD and D3 (73 atoms): 82 s on 16 vCPUs (AMD EPYC).", "r²SCAN+rVV10 relaxation of a slab in our DFT code, 2 runs (25 to 73 atoms): 119 to 1,074 s each on 16 vCPUs (Intel Xeon).", "r²SCAN+rVV10 single point of a slab in our DFT code, 2 runs (25 to 73 atoms): 72 to 883 s each on 16 vCPUs (AMD EPYC, Intel Xeon).", "r²SCAN+rVV10 relaxation of a slab in our DFT code (48 atoms): 179 s on 16 vCPUs (Intel Xeon).", "r²SCAN+rVV10 single point of a slab in our DFT code (48 atoms): 59 s on 16 vCPUs (AMD EPYC)."]}